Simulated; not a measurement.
{"film": "amorphous In–Ta oxide (In:Ta = 5:1)", "defect": "one added H", "series": "Added H atoms in amorphous In–Ta oxide (In:Ta = 5:1), from site to site", "method": "Plane-wave PAW DFT in our DFT code, at the one k-point (¼, ¼, ¼) and at the film's own fixed lattice. r²SCAN found the structures, with the middle of a smooth cutoff at 330 eV in the searches and then at 540 eV. HSE06, DD-PBE0 and HISS are single points at those structures, at 510 eV. DD-PBE0 has 1/ε∞ = 0.243 of exact exchange, by the film's calculated ε∞, and HISS is a double range-separated hybrid. An even number of electrons was relaxed without spin, and then tested for a lower magnetic state in r²SCAN, but in the hybrids' single points only at saddles with a narrow gap, and where Ta has about a fifth or more of r²SCAN's highest filled level. \"HSE06, relaxed\" is no single point, but has each structure converged again in HSE06. At each charge DFT relaxed starting structures about the site, and for a full shell that stayed there a learned potential proposed more. The lowest form at the site was taken, which needn't be the lowest in the cell. Where hops were searched, it then settled, step by step, into any lower minimum that it reaches with its electrons kept, either over less than 0.2 eV or, if that minimum is no hop away, by a way no higher than its lowest hop. Values are for the settled form unless they say otherwise. No search was made for single electrons on one or two Ta ions, which r²SCAN may not hold. H was searched throughout one sphere, of radius 3.5 Å about an O, so its forms lie at different places. At +1 it's a hydroxyl. At −1 it was searched as H⁻ on metal, and separately as a hydroxyl beside two electrons that metals trap within 4.2 Å of the H, and a level takes the lower of those in each method unless it says otherwise. That second search mostly began by drawing two metals together as the O between them made way, or by making room for a lone pair on any Sn, Sb or Ge. It had no learned potential, hops or settling, so how fast its form arises is unknown, and charge 0 wasn't started from it. A formation energy has the Fermi level at the conduction edge, counts O from ½O₂ and H from ½H₂ at rest, and has Kumagai and Oba's correction for a charge's images. A level (q/q′) is the Fermi level at which those charges tie. Levels are counted from the same method's conduction edge in the perfect cell, with its atoms at rest, so a negative one is in the gap and a positive one in the band. That edge is at Γ, from a 2×2×2 mesh. Electrons that spread over more than a quarter of the atoms are the band's, and give no value. Atoms' shares and charges, lengths and harmonic wavenumbers are r²SCAN's. A free energy adds the ideal gas and three modes for each atom that comes or goes, and no other change in the film's vibrations or edges. To see whether the glass itself had relaxed, each full shell's form was undone, with any missing O put back in the best of up to 25 holes. A form one hop away wasn't, and may include such a gain. It's the end of one of the lowest few hops, and others may end lower. A metal counts as bonded to O and to H within 2.65 and 2.45 Å for In and 2.6 and 2.3 Å for Ta. A bond to O is broken or made if it passes that by 0.15 Å on both sides. Coordinates are in Å from the O, the vacant site, the H or the middle of two H.", "film's_making": "The film is modelled by 6 cubic and periodic cells of 160 atoms, with no surface and no hydrogen of their own. They're fully oxidised (In at +3, Ta at +5), so no cation dopes them, and they have no carriers. A learned potential cooled each from a melt, at 30 K/ps from 1,900 to 700 K, at no pressure. Its cations began mixed at random, and cells so small can't show whether they would separate. r²SCAN relaxed the cells to zero pressure, though a cube keeps a shear stress, mostly of 1 to 2 GPa, and aged them: it put a vacancy (neutral, and +2) or a proton at each O, or a hydride beside each metal atom, relaxed, undid that and relaxed again, and kept forms that were over 0.04 eV lower with no O–O or metal–metal bond. A wider search can still find lower ones. A sputtered or ALD film isn't made so, and its structure may differ.", "known_errors": "A random sample of defects was repeated, across some tens of amorphous oxides of In or Sn with various other cations. At the same structures, 34 r²SCAN levels differed in VASP by 0.03 eV, and 70 formation energies by 0.05 (root mean squares; 2 and 4% of the gap). From each method's conduction edge, 136 levels lay on average 0.53 eV higher in r²SCAN than in the RPA with G₀W₀'s edge, and 0.38 higher in HSE06 (20 and 14% of G₀W₀'s gap). DD-PBE0's and HISS's differed from the RPA's by 2 and 4% of it (root mean squares), though their gaps are 19 and 23% wider. None of those was a one-electron level, or that of a hydroxyl's own search. At 16 sites in ten oxides with other cations than In, Ga and Zn, about 50% more starts were added to r²SCAN's search for a hydroxyl at −1. Fourteen kept their energy within 0.05 eV. One came out 0.09 eV higher, and one 0.74 lower, which lowers its level by about a third of r²SCAN's gap. The following tests are of the same methods in amorphous In–Ga–Zn oxides. At 34 sites r²SCAN's search was repeated with twice the effort and another seed. Of their 60 forms, 49 kept their energy within 0.05 eV. Seven came out lower, by up to 0.4 eV (about 30% of r²SCAN's gap), and four higher, by up to 0.75. Forms in five compositions were relaxed again in cells eight times as large, in r²SCAN at the lower cutoff and with no new search. Some bare vacancies then gave their electrons to the band, and fell by 0.4 to 1.5 eV (30% of r²SCAN's gap or more), so the small cell can hold forms that a film wouldn't. They were all three neutral ones whose filled level lay within 0.3 eV of the conduction edge, three of 13 from there to 0.7, and seven of nine at +1 within 0.6, but none of 13 deeper forms. With electrons kept at the defect, 39 levels moved by 0.05 eV (root mean square; 4% of that gap), and 81 formation energies by 0.06, but 20 others, in which more than five atoms move over 0.5 Å, by 0.18 (15%). Those tests were made before the hydroxyl was searched at −1. With about twice the starts its energy stayed within 0.05 eV at 17 of 24 sites, fell at six, by up to 0.3 eV (about 25% of r²SCAN's gap), and rose at one, by 0.4. A site then also starts from the whole cell's other minima, which lowered about one in eight, by a median of 0.3 eV and up to 1.2. Others may be missed by as much. In cells eight times as large, 20 forms with two electrons trapped beside one H were relaxed again too. Five of the nine whose filled level lay over r²SCAN's conduction edge or within 0.3 eV of it gave them to the band, but none of 11 deeper ones. With their electrons kept, their levels moved by 0.05 eV (root mean square; 3% of r²SCAN's gap). With the hydroxyl, 13 r²SCAN levels differed in VASP by 0.02 eV (2% of the gap), and 11 lay on average 0.57 eV over the RPA's, HSE06's 0.36 over, DD-PBE0's 0.04 under and HISS's 0.06 over (19, 12, 1 and 2% of G₀W₀'s gap). The correction for images puts its whole charge at the H, which by a model of two point charges lowers its level by about 0.02 eV.", "lab_check": "Nothing that this method gives for defects in this film has been checked against measurements. Against six measured amorphous oxides with Sn or Mg, HSE06's gaps were on average 31% too narrow, and HISS's and DD-PBE0's 12 and 15% off (root mean squares). What follows is of the same method in oxides of In, Ga and Zn alone. We found no measured thermodynamic level or formation energy of this defect in an amorphous film, so those and their trends with composition are unchecked. r²SCAN and HSE06 make H a shallow donor in crystalline ZnO, In₂O₃ and β-Ga₂O₃, as H or muonium is observed to be, while DD-PBE0 and HISS put its (+1/−1) level 0.3 eV under β-Ga₂O₃'s conduction edge. In dense amorphous InGaZnO₄ each method makes the lowest H⁺ stabler than the lowest H⁻ up to the conduction edge, in all eight cells, and in HSE06 no neutral atom was stable at any of 58 sites, as measured carriers and muons imply. A hydroxyl beside two trapped electrons, which was searched after that check, is stabler than the cell's lowest H⁺ at the edge in one of them in DD-PBE0 and HISS, and in none in r²SCAN or HSE06. With no bar set, H⁻'s filled level there (at the 50 or so sites where it stood out from the valence band) was on average 27% shallower in HSE06 than a measured state that grows with H but may be OH's, and 3 to 6% deeper in HISS and DD-PBE0. Five of hydrogen's harmonic wavenumbers in crystalline ZnO and In₂O₃ were 5.3% from measured ones in r²SCAN (root mean square, with the stretches' anharmonicity taken out), which just misses our bar of 5%. HSE06's gap of amorphous InGaZnO₄ is 21% under measured ones, and DD-PBE0's and HISS's are 8 to 9% over.", "cell": {"atoms": "In50 Ta10 O100", "side_Å": 12.79, "film's_density_g/cm³": 7.25}, "site": "cell 1, site 69, an O that was chosen at random, apart from its cell's others, but its defect then led to a lower form of the cell, in which it needn't be a typical one", "cell's_gap_eV": {"r²SCAN": 1.73, "HSE06": 2.67, "DD-PBE0": 3.32, "HISS": 3.57, "HSE06, relaxed": 2.72}, "calculated_static_permittivity_in_the_correction": 18.8, "charges": [{"charge": "+1", "starting_structures": "57, of which 7 went to another place or bonding", "hydrogen_is": "a hydroxyl", "hydrogen": [{"nearest_O_Å": 0.968, "next_O_Å": 2.11, "between_those_O_Å": 2.68, "nearest_O's_metals": "In at 2.24 Å (6 O), In at 2.30 Å (5 O), In at 2.31 Å (6 O)", "Bader_charge_e": 0.57}], "from_the_chosen_site_Å": 2.96, "film's_change": {"furthest_move": "O by 0.31 Å", "bonds_made": "1 In–O"}, "atoms_within_3.5_Å_xyz": "H 0.00 0.00 0.00; O 0.14 0.83 0.49; O -1.38 0.08 -1.59; In -0.68 2.00 -1.31; In 0.97 -2.39 1.23; In -2.74 -0.79 -0.33; In 1.97 1.16 1.75; In -1.46 1.59 1.97; O 1.42 -2.49 -0.74; O -1.58 -2.55 -0.34; O 2.54 -0.83 1.40; O 1.34 2.09 -1.80; O -2.62 -0.14 1.69; O -2.14 2.54 0.10; O 0.32 1.40 3.12", "H's_wavenumbers_cm⁻¹": [3686, 783, 667], "formation_energy_eV": {"r²SCAN": -0.91, "HSE06": -0.74, "DD-PBE0": -0.45, "HISS": -0.39, "HSE06, relaxed": -0.71}, "of_which_the_images'_correction_in_r²SCAN_eV": 0.07, "to_add_for_a_free_energy_eV": {"for its H, against 0.05 bar of H₂": {"100 °C": 0.43}}}, {"charge": "0", "searched_without": "any start from the hydroxyl beside trapped electrons, which with one electron may be a form too, and the lowest", "starting_structures": "2, of which 1 trapped their charge elsewhere in the film and 1 gave electrons to the conduction band", "no_form": "r²SCAN found none here, and the hybrids weren't tried."}, {"charge": "−1", "searched_as": "H⁻ on metal", "starting_structures": "46, of which 4 went to another place or bonding and 11 gave electrons to the conduction band", "hydrogen_is": "H on metal", "hydrogen": [{"nearest_O_Å": 2.288, "its_metals": "In at 1.71 Å (4 O)", "Bader_charge_e": -0.34}], "from_the_chosen_site_Å": 3.21, "film's_change": {"furthest_move": "O by 0.98 Å", "move_over_0.5_Å": "4 O and 3 In", "bonds_broken": "5 In–O", "bonds_made": "6 In–O"}, "atoms_within_3.5_Å_xyz": "H 0.00 0.00 0.00; In -0.24 -1.06 -1.32; O -0.76 2.16 -0.01; O 1.61 1.08 1.50; In 2.00 -1.05 1.19; O 1.58 -2.06 -0.55; In -2.44 1.15 0.47; O -1.66 0.03 2.27; O -1.76 0.10 -2.44; O -0.57 -2.89 0.82; Ta 0.71 2.90 0.81; O -3.23 -0.65 -0.03; O 0.88 -1.20 3.00; O -1.75 -2.43 -1.68; In 0.15 0.74 3.37", "H's_wavenumbers_cm⁻¹": [1867, 699, 400], "highest_filled_Kohn–Sham_level_with_over_8%_on_H,_where_near_or_over_the_valence_edge_eV": {"r²SCAN": -1.62, "HSE06": -2.46, "DD-PBE0": -3.1, "HISS": -3.25, "HSE06, relaxed": -2.5}, "formation_energy_eV": {"r²SCAN": 0.93, "HSE06": 0.7, "DD-PBE0": 0.4, "HISS": 0.22, "HSE06, relaxed": 0.66}, "of_which_the_images'_correction_in_r²SCAN_eV": 0.05}, {"charge": "−1", "searched_as": "a hydroxyl beside two trapped electrons", "starting_structures": "87, of which 14 went to another place or bonding, 33 gave electrons to the conduction band and 4 trapped their charge elsewhere in the film", "hydrogen_is": "a hydroxyl", "hydrogen": [{"nearest_O_Å": 1.027, "next_O_Å": 1.47, "between_those_O_Å": 2.49, "nearest_O's_metals": "In at 2.07 Å (5 O), In at 2.28 Å (6 O), In at 2.35 Å (4 O)", "Bader_charge_e": 0.62}], "trapped_electrons": {"of_the_highest_filled_level": "In with 4 O has 18% (and gains 0.51 e), In with 4 O has 16% (and gains 0.52 e)", "closest_of_those_metals": "In–In at 2.85 Å, against 3.45 in the perfect film"}, "from_the_chosen_site_Å": 2.88, "film's_change": {"furthest_move": "O by 2.66 Å", "move_over_0.5_Å": "6 O and 2 In", "bonds_broken": "6 In–O and 1 Ta–O", "bonds_made": "4 In–O and 1 Ta–O"}, "atoms_within_3.5_Å_xyz": "H 0.00 0.00 0.00; O -0.32 -0.97 -0.01; O 0.33 1.41 0.27; In 1.33 -1.83 0.91; O -1.50 0.48 -1.91; In -2.57 -0.36 -0.31; In -0.50 2.23 -1.52; O -2.17 0.07 1.77; In -1.13 1.95 1.76; In -0.22 -2.32 -1.85; In 2.17 1.58 1.41; O 1.72 -2.25 -1.11; O 2.90 -0.40 1.08; O 0.70 -1.40 2.89; O -2.19 -2.34 -0.96", "H's_wavenumbers_cm⁻¹": [2496, 1346, 1033], "trapped_electrons'_Kohn–Sham_level_eV": {"r²SCAN": -0.47, "HSE06": -1.01, "DD-PBE0": -1.63, "HISS": -1.49, "HSE06, relaxed": -1.07}, "formation_energy_eV": {"r²SCAN": 0.5, "HSE06": 0.17, "DD-PBE0": -0.12, "HISS": -0.16, "HSE06, relaxed": 0.14}, "of_which_the_images'_correction_in_r²SCAN_eV": 0.06, "relaxed_at_+1,_in_r²SCAN_at_the_lower_cutoff": {"over_the_form_given_at_+1_eV": 0.83, "film's_furthest_atom_from_its_first_place_Å": 2.6}}], "level_(+1/−1)_from_the_conduction_edge_eV": {"r²SCAN": 0.71, "HSE06": 0.46, "DD-PBE0": 0.17, "HISS": 0.11, "HSE06, relaxed": 0.42}, "that_level_with_each_form_at_−1_eV": {"searched as H⁻ on metal": {"r²SCAN": 0.92, "HSE06": 0.72, "DD-PBE0": 0.42, "HISS": 0.3, "HSE06, relaxed": 0.68}, "searched as a hydroxyl beside two trapped electrons": {"r²SCAN": 0.71, "HSE06": 0.46, "DD-PBE0": 0.17, "HISS": 0.11, "HSE06, relaxed": 0.42}}, "stable_charge_at_the_conduction_edge,_before_any_hop": {"r²SCAN": "+1", "HSE06": "+1", "DD-PBE0": "+1", "HISS": "+1", "HSE06, relaxed": "+1"}, "those_methods_agree_on_it": true, "notes": ["Adding this defect and undoing it lowered the cell by 0.88 eV in r²SCAN, so the search began again from the lower cell, in which the chosen O may have moved, and all values are counted from that.", "In the first form at −1, the film doesn't go back once the defect is undone, but in r²SCAN stays 0.12 eV over where it began.", "In the second form at −1, the film doesn't go back once the defect is undone, but in r²SCAN stays 1.41 eV over where it began."], "note_on_the_runs": "A run of rough relaxations has up to four, with the time of all and the steps of the longest.", "run_times": ["rough r²SCAN relaxations of a search, in our DFT code, 87 runs (160 to 161 atoms): 78 to 2,116 s each on 4 vCPUs (AMD EPYC, AMD EPYC 9755, Intel Xeon).", "relaxations with a learned potential, and not DFT, 4 runs (161 atoms): 6 to 9 s each on one shared H100.", "r²SCAN relaxation and single point, in our DFT code, 7 runs (160 to 161 atoms): 215 to 625 s each on 8 vCPUs (AMD EPYC, AMD EPYC 9755, Intel Xeon).", "single points in HSE06, DD-PBE0, HISS, with the search for lower states, in our DFT code, 4 runs (160 to 161 atoms): 45 to 50 s each on one H100.", "HSE06 relaxation and single point, in our DFT code, 4 runs (160 to 161 atoms): 25 to 31 s each on one H100.", "r²SCAN force constants by finite differences, in our DFT code, 3 runs (161 atoms): 190 to 580 s each on 8 vCPUs (AMD EPYC, Intel Xeon).", "the molecule H₂ in each method, in our DFT code (2 atoms): 69 s on one H200.", "single points in r²SCAN, HSE06, DD-PBE0, HISS, with the search for lower states, in our DFT code (160 atoms): 148 s on one H100.", "single points in HSE06, with the search for lower states, in our DFT code (160 atoms): 44 s on one H100."]}